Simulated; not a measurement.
{"formula": "PbO2", "space_group": "P2_1/m", "property": "Bader charges", "method": {"name": "r²SCAN+rVV10, with Bader's analysis of the density", "program": "our DFT code", "known_error": "In our tests on over 100 crystals, our DFT code's and VASP's mean charges of an element differed by 0.01 e in the median, and by about 0.3 e at most, in perchlorates, where our DFT code's match a calculation with all the electrons."}, "notes": ["Sites are numbered by element in the order of the structure's list, and are given only where an element's atoms differ by 0.05 e or more.", "A Bader charge is not an oxidation state: in a salt it's usually smaller, and in an alloy it also counts how the atoms share the space.", "Our own script averages the atoms' charges, and gives any maximum of the density on a bond between two like atoms of a non-metal or metalloid to those atoms.", "The values leave out spin–orbit coupling.", "The remaining notes are on the crystal's structure and ground state.", "Where the moments lie on non-metals, the gap in r²SCAN+rVV10 can be far narrower than a hybrid functional's.", "r²SCAN+rVV10 can choose the wrong magnetic order, or give one to a crystal that really has none."], "values": {"mean_charges_e": {"Pb": 1.56, "O": -0.78}, "charges_of_unlike_sites_e": {"Pb1": 2.06, "Pb2": 1.36, "Pb3": 1.27, "O1": 0.02, "O2": -0.11, "O3": -1.12, "O4": -1.19}, "mean_basin_volumes_Å3": {"Pb": 22.7, "O": 14.0}}, "structure": {"cell": {"a": 7.422, "b": 5.659, "c": 7.804, "beta": 112.05}, "sites": [["Pb", "2e", 0.1328, 0.25, 0.0331], ["Pb", "2e", 0.6525, 0.25, 0.15], ["Pb", "2e", 0.6878, 0.25, 0.6828], ["O", "2e", 0.066, 0.25, 0.5204], ["O", "2e", 0.2319, 0.25, 0.631], ["O", "4f", 0.0443, 0.5117, 0.1909], ["O", "4f", 0.3738, 0.0005, 0.0993]], "relaxed_in": "r²SCAN+rVV10", "starting_structure": "a calculated one from the Alexandria database"}, "ground_state": {"method": "r²SCAN+rVV10", "program": "our DFT code", "energy_above_hull_meV_per_atom": 147, "magnetic_order": "antiferromagnetic"}, "notes_on_the_results": {"notes": ["The remaining notes are on the crystal's structure and ground state.", "The crystal lies 147 meV per atom above another structure of this formula, a measured one (COD 9009091) in space group Pbcn."]}, "run_times": {"this_property": ["Our DFT code, r²SCAN+rVV10 single point with Bader charges (18 atoms, 144 k-points, spin-polarised): 64 s on 16 vCPUs (Intel Xeon)."]}}